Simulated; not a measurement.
{"formula": "La3IrPd", "space_group": "C2/m", "property": "relaxed structure and formation energy", "method": {"name": "r²SCAN", "program": "our DFT code", "known_error": "On alloys and other crystals with few anions or none in our tests, it missed measured formation enthalpies by 0.05 eV per atom and volumes by 1.5% on average. Its competing phases and elements may have used any of our builds. Put on one zero, their energies agreed within 0.13 meV per atom in nine of ten, but about one magnetic run in fifty ended in another state."}, "notes": ["A learned potential took the relaxation's first steps, and DFT finished it. No distortion of lower symmetry was looked for, except any that an order of spins or orbitals brings, so the crystal may be unstable against one.", "The values with spin–orbit coupling rest on a further run, with no atom moved. All the others leave it out. In our tests on six compounds, our DFT code and VASP differed by 0.01 eV per atom on average in the coupling's effect on the formation energy.", "The hull is built from a list of measured and predicted phases of these elements, in the same method. Most of those were relaxed by a learned potential and then loosely by DFT, which in a few left the potential's cell as it was.", "In our tests the cohesive energies of 22 transition metals missed by 0.4 eV per atom on average, and a compound carries its elements' errors in proportion.", "The states at the Fermi level are averaged over about 0.1 eV.", "A label such as La1 counts that element's sites, in the structure's order.", "The formation energy is relative to double hcp La, fcc Ir and fcc Pd (ferromagnetic in r²SCAN, unlike the real metal; the moments lower that metal by about 10 meV per Pd atom).", "Our list of phases has no other structure of this formula, so none was compared."], "values": {"formation_energy_eV_per_atom": -0.699, "energy_above_hull_meV_per_atom": 50, "cohesive_energy_eV_per_atom": 5.3, "band_gap_eV": 0.0, "states_at_fermi_level_per_eV_per_atom": 0.79, "unenhanced_sommerfeld_coefficient_mJ_per_K2_per_mol_of_atoms": 1.87, "density_g_per_cm3": 7.65, "volume_Å3_per_atom": 31.06, "magnetic_order": "none", "formation_energy_with_spin_orbit_eV_per_atom": -0.681, "band_gap_with_spin_orbit_eV": 0.0, "states_at_fermi_level_with_spin_orbit_per_eV_per_atom": 0.81, "dimensions_of_bonding": 3, "is_polar": false, "nearest_neighbours_Å": {"La–Ir": 2.83, "La–Pd": 2.97}, "neighbours": {"La1": "1 Ir at 2.83 Å, 2 Pd at 2.97 Å and 7 La at 4.03 to 4.14 Å", "La2": "2 Ir at 2.91 Å, 3 Pd (2 at 3.01 and 1 at 3.10 Å) and 1 La at 3.88 Å", "La3": "3 Ir (2 at 2.92 and 1 at 2.97 Å), 1 Pd at 3.03 Å and 5 La (2 at 3.86, 1 at 3.88 and 2 at 4.03 Å)", "Ir": "6 La at 2.83 to 2.97 Å and 1 Pd at 3.14 Å", "Pd": "6 La at 2.97 to 3.10 Å and 1 Ir at 3.14 Å"}, "lowest_mixture_of_other_formulas": [{"formula": "La2Ir", "space_group": "Pnma", "share_of_atoms": 0.6, "formation_energy_eV_per_atom": -0.685, "structure_is_from": "Alexandria"}, {"formula": "LaPd", "space_group": "Cmcm", "share_of_atoms": 0.4, "formation_energy_eV_per_atom": -0.844, "structure_is_from": "the Materials Project"}], "energy_above_that_mixture_meV_per_atom": 50}, "structure": {"cell": {"a": 15.029, "b": 4.341, "c": 9.923, "beta": 106.37}, "sites": [["La", "4i", 0.0312, 0, 0.3034], ["La", "4i", 0.3124, 0, 0.3673], ["La", "4i", 0.3563, 0, 1.0004], ["Ir", "4i", 0.1635, 0, 0.8139], ["Pd", "4i", 0.3326, 0, 0.6865]], "relaxed_in": "r²SCAN", "before_relaxation": {"source": "a calculated one from the Alexandria database", "space_group": "C2/m", "cell": {"a": 15.066, "b": 4.344, "c": 9.935, "beta": 106.2}, "sites": [["La", "4i", 0.0296, 0, 0.3055], ["La", "4i", 0.3112, 0, 0.3664], ["La", "4i", 0.3571, 0, 0.999], ["Ir", "4i", 0.1639, 0, 0.8157], ["Pd", "4i", 0.3345, 0, 0.6852]]}}, "notes_on_the_results": {"notes": ["No lower state came from starting with parallel or opposed spins."]}, "run_times": {"relaxation_and_ground_state": ["The learned potential PET-MAD, first guess at the structure, which DFT may not use (10 atoms): 10 s on 4 vCPUs (Intel Xeon).", "Our DFT code, r²SCAN single point, 2 runs (10 atoms): 11 s (120 k-points, light settings) and 57 s (36 k-points, spin-polarised) on 4 vCPUs (AMD EPYC).", "Our DFT code, r²SCAN single point, 9 runs (10 atoms): from 13 s to 21 s (both of those: 120 k-points, spin-polarised, light settings) on 16 vCPUs (AMD EPYC), summing to 2.5 min.", "Our DFT code, r²SCAN relaxation (10 atoms, 120 k-points, 6 steps): 24 s on 16 vCPUs (AMD EPYC).", "Our DFT code, r²SCAN single point with band energies (10 atoms, 144 k-points, bands at 229 k-points): 22 s on 16 vCPUs (AMD EPYC).", "Our DFT code, r²SCAN single point with density of states (10 atoms, 60 k-points, 480-point k-mesh for the density of states): 10 s on 16 vCPUs (AMD EPYC).", "Our DFT code, r²SCAN+SOC single point with density of states (10 atoms, 60 k-points, 480-point k-mesh for the density of states): 78 s on 16 vCPUs (AMD EPYC).", "Together these used 81 vCPU-minutes."]}}